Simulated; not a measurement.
{"formula": "CaMn2C2", "space_group": "Fddd", "property": "optical response and colour of a metal", "method": {"name": "r²SCAN", "program": "dft", "known_error": "In our tests on 21 metals, its reflectance near 633 nm missed the measured one by 4 percentage points in the median, but by 19 to 28 in copper, TiN and AuAl₂, and in an earlier test by 38 in VN."}, "notes": ["The spectrum is that of independent particles, without local fields or spin–orbit coupling. The free electrons' damping isn't calculated, but taken as 0.1 eV. The transitions between bands are smeared by 0.1 eV, and their lifetimes, which would smooth peaks and dips, are left out.", "A reflectance is a flat surface's at normal incidence, and the colour is that of its mirror reflection in daylight. They and ε are means over polarisations. The film is free-standing and has that mean ε, and the sunlight is AM1.5G. The sphere is far smaller than the wavelength, and a value for a range is a mean over photon energy.", "These are the figures of the magnetic order that is given, and can change much with that order. The plasma energy and colour can be far off if the moments are false.", "The lowest plasmon is taken as the first energy at which ε₁ rises through zero with an ε₂ under 2, or under 5 if that zero is sharp. The strongest peak of energy loss can lie far higher. Over 8 eV ε₁ often grazes zero, so the plasmon can be many eV wide, and another zero could have counted. Its energy hasn't been tested against measurement.", "The remaining notes are on the crystal's structure and ground state.", "r²SCAN can give a metal moments that are too large, or that the real one lacks, and can choose the wrong order."], "values": {"unscreened_plasma_energy_of_free_electrons_eV": 2.14, "least_unscreened_plasma_energy_over_polarisations_eV": 2.06, "polarisation_of_plasmon_and_onset": "none, as they are those of the mean ε", "lowest_plasmon_eV": 13.31, "interband_onset_eV": null, "reflectance_percent": {"450 nm": 37, "550 nm": 40, "633 nm": 43, "650 nm": 44}, "permittivity_at_633_nm": {"ε1": 4.2, "ε2": 14}, "interband_ε2": {"0.5 eV": 21, "0.75 eV": 23, "1 eV": 17, "1.25 eV": 20, "1.5 eV": 18, "2 eV": 14, "3 eV": 11, "5 eV": 7.1}, "colour_CIELAB": {"L*": 70, "a*": 3, "b*": 4, "C*": 5}, "sunlight_absorbed_by_an_opaque_piece_percent": 55, "daylight_through_a_10_nm_film_percent": 36, "width_of_hyperbolic_range_eV": 0.0, "absorption_of_a_small_sphere_in_water_um2_per_um3": {"400 to 700 nm": 15, "700 to 1350 nm": 5.6}, "mean_interband_ε2_from_800_to_2500_nm": 19}, "structure": {"origin_choice": 2, "cell": {"a": 6.111, "b": 8.591, "c": 9.243}, "sites": [["Ca", "8a", 0.125, 0.125, 0.125], ["Mn", "16g", 0.125, 0.125, 0.4917], ["C", "16f", 0.125, 0.4376, 0.125]], "relaxed_in": "r²SCAN", "starting_structure": "a calculated one, made by putting other elements into a structure from the Materials Project or the Crystallography Open Database and relaxing it with the learned potential PET-OMat"}, "ground_state": {"method": "r²SCAN", "program": "dft", "energy_above_hull_meV_per_atom": 71, "magnetic_order": "antiferromagnetic"}, "notes_on_the_results": {"notes": ["The free electrons' plasma energy is 2.14 eV (2.2 along a, 2.1 along b and 2.1 along c). The mean ε₁ first rises through zero at 0.45 eV, but with an ε₂ of 29 that is too damped to count as a plasmon. The lowest zero that is sharp, or has little loss, is the plasmon at 13.31 eV.", "The mean ε₂ of the transitions between bands is already over 1 at 0.3 eV, the lowest energy that is looked at, so no onset is given. A clear window, in which it stays under 1 just above the plasmon, is looked for only where the plasmon lies under 5 eV.", "At 633 nm, depending on the polarisation, it reflects 42% along a, 46% along b and 40% along c, a contrast of 5 points by the unrounded values.", "The absorption of a small sphere of it in water has no strong, clear peak between 0.5 and 5 eV, but rises to 53 μm² per μm³ by 5 eV. The sphere's plasmon needs ε₁ near −3.5 and a small ε₂.", "From 5.55 eV to 6.41 eV, ε₁ is negative for one polarisation and positive for another, and that is the widest of several such stretches. But to count as hyperbolic it has to be larger in size than ε₂ in both, and no such range is 0.05 eV wide. Within that stretch it comes nearest at 6.08 eV, where ε is −1.5 + 6.7i along a, 1.2 + 7.2i along b and 0.35 + 6.8i along c."]}, "run_times": {"this_property": ["r²SCAN single point with independent-particle optics (10 atoms, 720 k-points, 70 empty bands, k·p interpolation between the k-points, spin-polarised): 37 min on 16 vCPUs (AMD EPYC)."]}}